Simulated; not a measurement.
{"formula": "La6AuIn5", "space_group": "Immm", "property": "relaxed structure and formation energy", "method": {"name": "r²SCAN", "program": "dft", "known_error": "On alloys and other crystals with few anions or none in our tests, it missed measured formation enthalpies by 0.05 eV per atom and volumes by 1.5% on average. Its competing phases and elements may have used any of our builds. Put on one zero, their energies agreed within 0.13 meV per atom in nine of ten, but about one magnetic run in fifty ended in another state."}, "notes": ["DFT took every step of the relaxation. No distortion of lower symmetry was looked for, except any that an order of spins or orbitals brings, so the crystal may be unstable against one.", "The values with spin–orbit coupling rest on a further run, with no atom moved and the spins started along c. All the others leave it out.", "The hull is built from a list of measured and predicted phases of these elements, in the same method. Most of those were relaxed by a learned potential and then loosely by DFT, which in a few left the potential's cell as it was.", "In our tests the cohesive energies of 22 transition metals missed by 0.4 eV per atom on average, and a compound carries its elements' errors in proportion.", "The states at the Fermi level are averaged over about 0.1 eV.", "A label such as La1 counts that element's sites, in the structure's order.", "The formation energy is relative to double hcp La, fcc Au and tetragonal In.", "Our list of phases has no other structure of this formula, so none was compared."], "caution": "Some of these results are doubtful; see the notes after them.", "values": {"formation_energy_eV_per_atom": -0.648, "energy_above_hull_meV_per_atom": 52, "cohesive_energy_eV_per_atom": 3.9, "band_gap_eV": 0.0, "states_at_fermi_level_per_eV_per_atom": 0.82, "unenhanced_sommerfeld_coefficient_mJ_per_K2_per_mol_of_atoms": 1.94, "density_g_per_cm3": 7.3, "volume_Å3_per_atom": 30.43, "magnetic_order": "ferromagnetic", "kind_of_order_is_decided_in_this_method": false, "net_moment_μB_per_formula_unit": 1.19, "formation_energy_with_spin_orbit_eV_per_atom": -0.653, "band_gap_with_spin_orbit_eV": 0.0, "dimensions_of_bonding": 3, "is_polar": false, "nearest_neighbours_Å": {"La–Au": 3.3, "La–In": 3.37}, "neighbours": {"La1": "2 Au at 3.35 Å, 6 In (2 at 3.45 and 4 at 3.46 Å) and 5 La (1 at 3.80 and 4 at 3.83 Å)", "La2": "1 Au at 3.30 Å, 7 In at 3.37 to 3.47 Å and 6 La at 3.83 to 4.12 Å", "Au": "8 La (4 at 3.30 and 4 at 3.35 Å) [cube]", "In1": "8 La (4 at 3.37 and 4 at 3.46 Å)", "In2": "8 La (4 at 3.38, 2 at 3.42 and 2 at 3.46 Å)", "In3": "8 La (4 at 3.44, 2 at 3.45 and 2 at 3.47 Å)"}, "shortest_distances_of_other_pairs_Å": {"In–In": 3.82, "Au–In": 3.99}, "lowest_mixture_of_other_formulas": [{"formula": "LaIn", "space_group": "I4/mmm", "share_of_atoms": 0.833, "formation_energy_eV_per_atom": -0.66, "structure_is_from": "our own calculations"}, {"formula": "LaAu", "space_group": "Cmcm", "share_of_atoms": 0.167, "formation_energy_eV_per_atom": -0.9, "structure_is_from": "the Materials Project"}], "energy_above_that_mixture_meV_per_atom": 52}, "structure": {"cell": {"a": 5.507, "b": 8.008, "c": 16.561}, "sites": [["La", "4g", 0, 0.2374, 0], ["La", "8l", 0, 0.2571, 0.339], ["Au", "2b", 0, 0.5, 0.5], ["In", "2c", 0.5, 0.5, 0], ["In", "4i", 0, 0, 0.1743], ["In", "4j", 0.5, 0, 0.3345]], "relaxed_in": "r²SCAN", "before_relaxation": {"source": "a calculated one from the Alexandria database", "space_group": "Immm", "cell": {"a": 5.502, "b": 8.019, "c": 16.518}, "sites": [["La", "4g", 0, 0.2379, 0], ["La", "8l", 0, 0.2571, 0.3387], ["Au", "2b", 0, 0.5, 0.5], ["In", "2c", 0.5, 0.5, 0], ["In", "4i", 0, 0, 0.175], ["In", "4j", 0.5, 0, 0.3348]]}}, "notes_on_the_results": {"notes": ["Started from a learned potential's guess instead, DFT relaxes the crystal into another form, which isn't clearly lower.", "The magnetic order is undecided, since the lowest states are too close to rank with confidence. DFT often gives a metal weak moments that the real one lacks, so this one's may not be real.", "Its states at the Fermi level have no value with spin–orbit coupling, since the ground state and the further runs with it and without it don't all have the same net moment, which may or may not be the coupling's doing."]}, "run_times": {"relaxation_and_ground_state": ["The learned potential PET-MAD, first guess at the structure, which DFT may not use (12 atoms): 16 s on 4 vCPUs (Intel Xeon).", "r²SCAN single point, 10 runs (12 atoms): from 16 s (96 k-points, light settings) to 61 s (96 k-points, spin-polarised, light settings) on 4 vCPUs (AMD EPYC), summing to 5.8 min.", "r²SCAN single point, 13 runs: from 11 s (12 atoms, 120 k-points, spin-polarised, light settings) to 37 s (24 atoms, 48 k-points, spin-polarised, light settings) on 16 vCPUs (AMD EPYC), summing to 4.8 min.", "r²SCAN relaxation, 4 runs (12 atoms): from 13 s (120 k-points, 4 steps) to 40 s (120 k-points, spin-polarised, 5 steps) on 16 vCPUs (AMD EPYC), summing to 85 s.", "r²SCAN single point with band energies (12 atoms, 243 k-points, bands at 120 k-points, spin-polarised): 49 s on 16 vCPUs (AMD EPYC).", "r²SCAN single point with density of states (12 atoms, 48 k-points, 384-point k-mesh for the density of states, spin-polarised): 27 s on 16 vCPUs (AMD EPYC).", "r²SCAN+SOC single point with density of states (12 atoms, 48 k-points, 384-point k-mesh for the density of states): 2.2 min on 16 vCPUs (AMD EPYC).", "Together these used 3.0 vCPU-hours."]}}